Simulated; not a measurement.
{"formula": "Hf", "space_group": "P6_3/mmc", "property": "sound speeds, the Debye temperature, and rough estimates of the thermal conductivity", "method": {"name": "Christoffel's equation for sound, starting from the crystal as relaxed in r²SCAN+D3", "program": "dft", "run_in": "r²SCAN+D3", "by_quantity": ["Debye temperature, longitudinal speed of sound, transverse speed of sound: r²SCAN+D3, from the elastic constants"], "in_general": "The elastic constants, from strained cells in the ground state's own method, give the speeds and the Debye temperature. Cahill's model gives the conductivity of a glass, and Slack's formula a rough one for the crystal, with no scattering calculated and the anharmonicity guessed from Poisson's ratio. In our test on 51 measured crystals, with r²SCAN's elastic constants, Slack's was typically off by a factor of 2.6, either way. The ground state's own program gives the stresses. Our own scripts fit the elastic constants to them, and apply the published formulas."}, "structure": {"cell": {"a": 3.183, "c": 5.025}, "sites": [["Hf", "2c", "1/3", "2/3", 0.25]], "relaxed_in": "r²SCAN+D3", "starting_structure": "a measured one from the Crystallography Open Database"}, "values": {"longitudinal_sound_speed_of_a_polycrystal_in_km/s": 3.82, "shear_sound_speed_of_a_polycrystal_in_km/s": 2.17, "Debye_mean_of_the_sound_speeds_in_km/s": 2.41, "highest_sound_speed_in_any_direction_in_km/s": 3.94, "lowest_sound_speed_in_any_direction_in_km/s": 2.14, "acoustic_impedance_of_a_polycrystal_in_MRayl": 51.4, "Debye_temperature_from_the_elastic_constants_in_K": 256, "least_lattice_thermal_conductivity_at_300_K_by_Cahill's_model_in_W/(m_K)": 0.55, "lattice_thermal_conductivity_at_300_K_by_Slack's_formula_in_W/(m_K)": null}, "notes_on_the_results": {"notes": ["Sound, from the elastic constants by the DFT code's r²SCAN+D3: in a polycrystal 3.82 km/s lengthwise and 2.17 in shear, from a bulk modulus of 113 GPa, a shear modulus of 63.1 GPa and a density of 13.45 g/cm³. Its acoustic impedance is 51.4 MRayl.", "The three waves' speeds in km/s are 3.82, 2.14 and 2.14 along a; 3.94, 2.14 and 2.14 along c. Over all directions they range from 2.14 to 3.94.", "Debye temperature: 256 K, from a mean speed of 2.41 km/s, which is over the single crystal's directions and weights the slowest waves most.", "Cahill's model gives 0.55 W/(m K) at 300 K for the conductivity that its lattice would have as a glass, which is roughly the least that it could have.", "In r²SCAN+D3 it is a metal, whose electrons carry and scatter heat, so Slack's estimate is left out."]}, "run_times": {"this_calculation": ["r²SCAN+D3 relaxation in a fixed cell for the elastic constants, 4 runs (2 atoms, 10,816 k-points): from 5 s (1 step) to 76 s (3 steps) on 16 vCPUs, summing to 2.5 min."]}}